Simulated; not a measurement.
{"formula": "V3PdPt4", "space_group": "Pmmm", "property": "orbital make-up of the electronic states", "method": {"name": "r²SCAN, with Löwdin's projections of the states", "program": "our DFT code", "known_error": "In our tests on 61 crystals, our DFT code and VASP agreed within 0.05 eV on a centre and 1 point on a share nine times in ten, but another choice of orbitals often changes a share by 10 to 60% of itself, and typically moves a centre by 0.1 eV, or by 0.3 for an early metal's d and 0.7 for a metal's p."}, "notes": ["Our DFT code projects the states on free atoms' orbitals, made orthogonal by Löwdin's method, and our own script averages over energy, so counts and shares are approximate.", "A shell's centre is the mean energy of the middle 80% of its filled states, over all its element's atoms, and its marks are the means around their 10% and 90% points. Its count includes its share of the bonds, so a formally empty shell has one too.", "Energies are from the Fermi level, and states are counted down to −12 eV, or −17 for V 3d. A shell may have gaps between its marks, so its centre is a mean and needn't be a level. Weight in a distant band can pull a mark far out, and the centre too.", "Densities of states are of both spins, and are converged to about 5%, except beside narrow peaks and in dips. Those at the Fermi level are averaged over about 0.1 eV, so beside a steep edge they take in its tail.", "The rest of the states lies in shells that aren't named, such as most elements' outer s, or in no orbital, as between the atoms. Most metals' empty p shells aren't projected on, so their neighbours' counts and shares take in part of that weight.", "These states are calculated without spin–orbit coupling, which would split Pt 5d.", "The remaining notes are on the crystal's structure and ground state.", "r²SCAN can give a metal moments that are too large, or that the real one lacks, and can choose the wrong order.", "r²SCAN's large moments on V made several metals' volumes over 5% too large in our tests."], "caution": "The crystal's structure or ground state is in some doubt; see the notes after the results.", "structure": {"cell": {"a": 3.877, "b": 3.867, "c": 7.749}, "sites": [["V", "1a", 0, 0, 0], ["V", "2s", 0.5, 0, 0.2475], ["Pd", "1c", 0, 0, 0.5], ["Pt", "1f", 0.5, 0.5, 0], ["Pt", "1h", 0.5, 0.5, 0.5], ["Pt", "2r", 0, 0.5, 0.245]], "relaxed_in": "r²SCAN", "starting_structure": "a calculated one from the Alexandria database"}, "values": {"filled_shells": {"V 3d": {"electrons_per_atom": 3.8, "centre_eV": -2.09, "lower_mark_eV": -5.4, "upper_mark_eV": -0.3}, "Pd 4d": {"electrons_per_atom": 9.2, "centre_eV": -3.54, "lower_mark_eV": -5.9, "upper_mark_eV": -1.4}, "Pt 5d": {"electrons_per_atom": 8.9, "centre_eV": -4.09, "lower_mark_eV": -6.1, "upper_mark_eV": -1.7}}, "states_at_the_fermi_level_per_eV_per_atom": 0.69, "mean_states_per_eV_per_atom_in_ranges_from_the_fermi_level": {"−1.5 to 0 eV": 0.81, "−0.3 to 0 eV": 0.84, "0 to 0.3 eV": 0.71, "0 to 1.5 eV": 0.99}, "shares_at_the_fermi_level_percent": {"V 3d": 56, "Pt 5d": 26, "Pd 4d": 9, "the rest": 9}, "states_at_the_fermi_level_per_eV_per_atom_of_its_element": {"V 3d": 1.03, "Pd 4d": 0.49, "Pt 5d": 0.35}}, "ground_state": {"method": "r²SCAN", "program": "our DFT code", "energy_above_hull_meV_per_atom": 40, "magnetic_order": "antiferromagnetic"}, "notes_on_the_results": {"notes": ["Within 1.5 eV of the Fermi level the density of states, per eV and atom and averaged over about 0.1 eV, is highest (1.21) at +0.45 eV. Within 1.5 eV of the Fermi level it is lowest (0.61) at +0.10 eV.", "The remaining notes are on the crystal's structure and ground state.", "In its magnetic order, a distortion shifts atoms by up to 0.02 Å, which is averaged out in the structure that is given."]}, "run_times": {"this_property": ["Our DFT code, r²SCAN single point with density of states (16 atoms, 7×7×7 k-mesh, 13×13×13 k-mesh for the density of states, spin-polarised): 2.8 min on 16 vCPUs (AMD EPYC)."]}}